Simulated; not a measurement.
{"material": "amorphous Al₉₂Hf₈ oxide", "family": "amorphous high-κ oxides", "design": {"base": "Al", "second": "Hf", "second_percent": 8, "third": null, "third_percent": 0, "fourth": null, "fourth_percent": 0, "nitrogen": 0}, "nominal_atomic_percent": {"Al": 36.22, "Hf": 3.15, "O": 60.63}, "method": "The learned potential PET-MAD-S 1.6 cooled 6 melts of about 100 atoms (starting temperature 3100 to 3500 K) at 69 to 76 K/ps, with its pressure corrected to DFT's, to 45% of their starting temperature, and then to 300 K in a few ps. r²SCAN+rVV10 then relaxed each glass's atoms and volume at 0 K. Springs kept the hot anions from pairing. So fast a quench leaves more disorder than a real glass has, and the composition may really crystallise or unmix. VASP then calculated the cells in r²SCAN+rVV10 at one k-point, without spin. A cell counts as relaxed if no force is over 0.15 eV/Å. A learned potential proposes how the ions follow a strain or a field, and directions in which it slides are pinned. That can leave one cell's modulus a fifth too high. The moduli are Voigt's averages, an upper bound. Neighbours are counted within 1.32 times the cation's usual distance to its three nearest anions, and their means are over the cations. The mean bond length averages each kind of bond's median. The formation energy is from the elements' crystals and molecules, whose runs had their own cutoff and k-meshes, with no correction. The electrons' responses are plain r²SCAN's. The spectrum is of independent electrons on a finer mesh, with the empty bands raised by HSE06's shift. Tauc's line is fitted where α is 30,000 to 200,000 per cm, and no gap is given where it ends well below the cells' lowest transitions. The index is at 633 nm, from ε∞ in a finite field, with that spectrum's dispersion.", "check_against_measurements": {"summary": "Against measurements on dense films and bulk glasses of oxides and oxynitrides, this method's mean error, and its root-mean-square error in a change, were: density 1% low and 5% (45 cases); Young's modulus 18% low and 21% (29 cases); index 1% high and 3% (34 cases); dielectric constant κ 3% low and 37% (76 cases); Tauc gap 13% low and 23% (31 cases, and 1 with no value). Over amorphous materials of all sorts, they were 1% high and 2% for 50 bond lengths, and 1% high and 13% for 53 coordination numbers. No formation energy or thermal conductivity was compared.", "properties": {"density": {"bar": "met", "least_change_taken_as_resolved": "12%"}, "Young's modulus": {"bar": "missed, with an error in a change of 21% (23% among films), against a bar of 11% and 64% for predicting no change", "least_change_taken_as_resolved": "26%"}, "refractive index": {"bar": "missed, with an error in a change of 4.1% among films, against a bar of 3.5% and 19% for predicting no change", "least_change_taken_as_resolved": "7%"}, "dielectric constant κ": {"bar": "missed, with an error in a change of 37% (45% among films), against a bar of 15% and 90% for predicting no change", "least_change_taken_as_resolved": "57%"}, "Tauc gap": {"bar": "missed, with an error in a change of 23%, against a bar of 9% and 39% for predicting no change", "least_change_taken_as_resolved": "26%"}, "mean bond length": {"bar": "missed, with an error in a change of 2.7% among films, against a bar of 2% and 22% for predicting no change", "least_change_taken_as_resolved": "4%"}, "mean coordination number": {"bar": "missed, with an error in a change of 13% (15% among films), against a bar of 10% and 69% for predicting no change", "least_change_taken_as_resolved": "17%"}}}, "density_g_per_cm3": {"mean": 3.904, "standard_error": 0.056, "cells": 6}, "youngs_modulus_gpa": {"mean": 161.762, "standard_error": 5.306, "cells": 6}, "refractive_index": {"mean": 1.723, "standard_error": 0.003, "cells": 4}, "static_dielectric_constant": {"mean": 10.148, "standard_error": 0.127, "cells": 4}, "tauc_gap_ev": {"mean": 5.944, "standard_error": 0.048, "cells": 4}, "mean_coordination": {"mean": 4.791, "standard_error": 0.034, "cells": 6}, "mean_bond_length_angstrom": {"mean": 1.847, "standard_error": 0.002, "cells": 6}, "formation_energy_ev_per_atom": {"mean": -3.265, "standard_error": 0.007, "cells": 6}, "reuss_lower_bound_on_youngs_modulus_gpa": 151.228, "neighbours": {"Al": {"O": {"number": 4.644, "median_distance_angstrom": 1.814}}, "Hf": {"O": {"number": 6.474, "median_distance_angstrom": 2.114}}, "O": {"Al": {"number": 2.771, "median_distance_angstrom": 1.814}, "Hf": {"number": 0.34, "median_distance_angstrom": 2.114}}}, "spectrum": {"note": "Near and below the gap it includes the defect states that so fast a quench leaves.", "photon_energy_ev": [4.9, 5.4, 5.9, 6.4, 6.9, 7.4, 7.9, 8.4, 8.9], "epsilon_2": [0.0, 0.002, 0.043, 0.12, 0.324, 0.703, 1.102, 1.38, 1.535]}, "notes_on_the_results": {"remarks": ["HSE06's highest filled and lowest empty levels at Γ, which may be a defect's, lie 5.51, 5.49, 5.33, 5.61 eV apart in the cells. It puts the six levels on each side of the gap 1.20 eV further apart, on average, than r²SCAN does.", "Tauc's line is fitted to the cells' mean r²SCAN spectrum of independent electrons, raised by that much, where α is 30,000 to 200,000 cm⁻¹. α first reaches 10,000 cm⁻¹ at 6.10 eV and 100,000 cm⁻¹ at 7.25 eV.", "The cells' own indices are 1.732, 1.719, 1.718, 1.722, and those cells' mean density is 3.862 g/cm³."]}, "run_times": ["melt and quench on the learned potential PET-MAD-S 1.6 (with VASP's single points, to correct its pressure), 6 runs (99 to 102 atoms): 2,658 to 5,901 s each on 4 vCPUs (AMD EPYC, Intel Xeon).", "r²SCAN+rVV10 relaxation in VASP, 6 runs (99 to 102 atoms): 201 to 369 s each on 16 vCPUs (AMD EPYC, Intel Xeon).", "r²SCAN response to a field in VASP, 4 runs (99 atoms): 500 to 837 s each on 16 vCPUs (AMD EPYC, Intel Xeon).", "r²SCAN+rVV10 force constants in VASP, 4 runs (99 atoms): 430 to 597 s each on 16 vCPUs (AMD EPYC, Intel Xeon).", "r²SCAN+rVV10 elastic constants in VASP, 6 runs (99 to 102 atoms): 545 to 894 s each on 16 vCPUs (AMD EPYC, Intel Xeon).", "HSE06 levels in VASP, 4 runs (99 atoms): 108 to 145 s each on 16 vCPUs (AMD EPYC, Intel Xeon).", "r²SCAN optical spectrum in VASP, 4 runs (99 atoms): 275 to 478 s each on 16 vCPUs (AMD EPYC, Intel Xeon)."]}